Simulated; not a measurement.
{"formula": "LiPd2Pb", "space_group": "Fm-3m", "property": "orbital make-up of the electronic states", "method": {"name": "r²SCAN, with Löwdin's projections of the states", "program": "our DFT code", "known_error": "In our tests on 61 crystals, our DFT code and VASP agreed within 0.05 eV on a centre and 1 point on a share nine times in ten, but another choice of orbitals often changes a share by 10 to 60% of itself, and typically moves a centre by 0.1 eV, or by 0.3 for an early metal's d and 0.7 for a metal's p."}, "notes": ["Our DFT code projects the states on free atoms' orbitals, made orthogonal by Löwdin's method, and our own script averages over energy, so counts and shares are approximate.", "A shell's centre is the mean energy of the middle 80% of its filled states, over all its element's atoms, and its marks are the means around their 10% and 90% points. Its count includes its share of the bonds, so a formally empty shell has one too.", "Energies are from the Fermi level, and states are counted down to −12 eV, or −17 for Pb 6s and Pb 6p. A shell may have gaps between its marks, so its centre is a mean and needn't be a level. Weight in a distant band can pull a mark far out, and the centre too.", "Densities of states are of both spins, and are converged to about 5%, except beside narrow peaks and in dips. Those at the Fermi level are averaged over about 0.1 eV, so beside a steep edge they take in its tail.", "The rest of the states lies in shells that aren't named, such as most elements' outer s, or in no orbital, as between the atoms. Most metals' empty p shells aren't projected on, so their neighbours' counts and shares take in part of that weight.", "These states are calculated without spin–orbit coupling, which would split Pb 6p.", "The remaining notes are on the crystal's structure and ground state.", "A real form can lie above another if it is made at high pressure or temperature. DFT can also misrank two forms, as r²SCAN puts rutile above anatase, and hcp Co above bcc."], "caution": "The crystal's structure or ground state is in some doubt; see the notes after the results.", "structure": {"cell": {"a": 6.432}, "sites": [["Li", "4a", 0, 0, 0], ["Pd", "8c", 0.25, 0.25, 0.25], ["Pb", "4b", 0.5, 0.5, 0.5]], "relaxed_in": "r²SCAN", "starting_structure": "a measured one from the Crystallography Open Database"}, "values": {"filled_shells": {"Pd 4d": {"electrons_per_atom": 9.5, "centre_eV": -2.93, "lower_mark_eV": -4.3, "upper_mark_eV": -1.7}, "Pb 6s": {"electrons_per_atom": 1.5, "centre_eV": -9.38, "lower_mark_eV": -10.2, "upper_mark_eV": -4.0}, "Pb 6p": {"electrons_per_atom": 2.8, "centre_eV": -3.31, "lower_mark_eV": -5.0, "upper_mark_eV": -0.4}}, "states_at_the_fermi_level_per_eV_per_atom": 0.4, "mean_states_per_eV_per_atom_in_ranges_from_the_fermi_level": {"−1.5 to 0 eV": 0.35, "−0.3 to 0 eV": 0.43, "0 to 0.3 eV": 0.38, "0 to 1.5 eV": 0.31}, "shares_at_the_fermi_level_percent": {"Pd 4d": 39, "Pb 6p": 39, "Pb 6s": 5, "the rest": 17}, "states_at_the_fermi_level_per_eV_per_atom_of_its_element": {"Pd 4d": 0.31, "Pb 6s": 0.086, "Pb 6p": 0.62}}, "ground_state": {"method": "r²SCAN", "program": "our DFT code", "energy_above_hull_meV_per_atom": 7, "magnetic_order": "none"}, "notes_on_the_results": {"notes": ["Within 1.5 eV of the Fermi level the density of states, per eV and atom and averaged over about 0.1 eV, is highest (0.60) at −0.55 eV. It stays above half of that from −0.78 to +0.88 eV. Within 1.5 eV of the Fermi level it is lowest (0.17) at −0.95 eV.", "The remaining notes are on the crystal's structure and ground state.", "The crystal lies 7 meV per atom above another structure of this formula, one from OQMD in space group I4/mmm."]}, "run_times": {"this_property": ["Our DFT code, r²SCAN single point with density of states (4 atoms, 10×10×10 k-mesh, 18×18×18 k-mesh for the density of states): 10 s on 4 vCPUs (AMD EPYC)."]}}